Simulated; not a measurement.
{"formula": "PbReO4Cl", "space_group": "Pmn2_1", "property": "infrared spectrum", "method": {"name": "r²SCAN, from the harmonic vibrations at Γ and the Born charges", "program": "dft", "known_error": "In our tests of r²SCAN on 200 measured infrared and Raman lines of 41 crystals, half of the frequencies were within 1.6% and nine in ten within 7%, soft ones worst, but no intensity was compared with a measurement."}, "notes": ["By symmetry, the optical modes are 8A2, seen in Raman spectra alone; and 12A1 + 7B1 + 12B2, seen in both Raman and infrared spectra.", "Only a few kinds of bond are examined in naming a mode's motion, so it may also stretch others.", "The lines are at their harmonic, transverse frequencies. Stability away from Γ wasn't calculated. Intensities are areas, averaged over directions and for a mole of the formula as it's written. A relative one has the largest as 100, and is null where symmetry forbids the line. Brackets give the direction of the field that is absorbed. Only the main shares of the kinetic energy are given.", "r²SCAN can greatly overstate the polar distortion of a salt of Pb or Bi, and the frequencies and the static permittivity may then be well off.", "The values leave out spin–orbit coupling.", "The remaining notes are on the crystal's structure and ground state.", "The gap in r²SCAN is typically 20 to 30% too narrow, by our tests.", "With spin–orbit coupling a gap in r²SCAN is usually too narrow, so it needn't be nearer the real one than the gap without."], "structure": {"cell": {"a": 5.718, "b": 9.446, "c": 4.516}, "sites": [["Pb", "2a", 0, 0.1774, 0], ["Re", "2a", 0, 0.6301, 0.0079], ["O", "2a", 0, 0.4559, 0.8926], ["O", "2a", 0, 0.6291, 0.3868], ["O", "4b", 0.2483, 0.2807, 0.3981], ["Cl", "2a", 0, 0.9632, 0.4337]], "relaxed_in": "r²SCAN", "starting_structure": "a measured one from the Crystallography Open Database"}, "values": {"infrared_active_lines": 31, "strongest_line_cm-1": 867, "its_intensity_km_per_mol": 1228, "total_intensity_km_per_mol": 3738, "highest_polar_longitudinal_frequency_cm-1": 1007, "lines": [{"frequency_cm-1": 30, "symmetry": "A2", "relative_intensity": null, "raman_active": true, "kinetic_energy": "Pb 87%"}, {"frequency_cm-1": 43, "symmetry": "B2 (∥ b)", "relative_intensity": 0, "raman_active": true, "kinetic_energy": "Pb 66%, Re 25%"}, {"frequency_cm-1": 50, "symmetry": "B1 (∥ a)", "relative_intensity": 14, "raman_active": true, "kinetic_energy": "Pb 54%, Cl 21%, Re 17%", "motion": "stretches Pb–Cl"}, {"frequency_cm-1": 54, "symmetry": "A1 (∥ c)", "relative_intensity": 1, "raman_active": true, "kinetic_energy": "Re 42%, Pb 41%", "motion": "shifts ReO₄ groups"}, {"frequency_cm-1": 58, "symmetry": "B2 (∥ b)", "relative_intensity": 6, "raman_active": true, "kinetic_energy": "Pb 49%, Re 37%"}, {"frequency_cm-1": 69, "symmetry": "A2", "relative_intensity": null, "raman_active": true, "kinetic_energy": "O 57%, Re 29%"}, {"frequency_cm-1": 69, "symmetry": "B1 (∥ a)", "relative_intensity": 2, "raman_active": true, "kinetic_energy": "Cl 72%, Re 17%", "motion": "stretches Pb–Cl"}, {"frequency_cm-1": 74, "symmetry": "A1 (∥ c)", "relative_intensity": 1, "raman_active": true, "kinetic_energy": "Re 58%, Pb 23%, O 19%", "motion": "shifts ReO₄ groups"}, {"frequency_cm-1": 78, "symmetry": "B2 (∥ b)", "relative_intensity": 5, "raman_active": true, "kinetic_energy": "Re 44%, Pb 40%", "motion": "shifts ReO₄ groups"}, {"frequency_cm-1": 84, "symmetry": "A2", "relative_intensity": null, "raman_active": true, "kinetic_energy": "O 57%, Re 39%"}, {"frequency_cm-1": 88, "symmetry": "A1 (∥ c)", "relative_intensity": 6, "raman_active": true, "kinetic_energy": "Pb 59%, Cl 36%", "motion": "stretches Pb–Cl"}, {"frequency_cm-1": 104, "symmetry": "A1 (∥ c)", "relative_intensity": 1, "raman_active": true, "kinetic_energy": "Cl 57%, Pb 30%"}, {"frequency_cm-1": 126, "symmetry": "B2 (∥ b)", "relative_intensity": 0, "raman_active": true, "kinetic_energy": "Cl 95%", "motion": "stretches Pb–Cl"}, {"frequency_cm-1": 131, "symmetry": "B1 (∥ a)", "relative_intensity": 0, "raman_active": true, "kinetic_energy": "O 100%", "motion": "turns ReO₄ groups"}, {"frequency_cm-1": 143, "symmetry": "A2", "relative_intensity": null, "raman_active": true, "kinetic_energy": "Cl 94%", "motion": "stretches Pb–Cl"}, {"frequency_cm-1": 162, "symmetry": "A1 (∥ c)", "relative_intensity": 3, "raman_active": true, "kinetic_energy": "Cl 75%, O 19%", "motion": "stretches Pb–Cl"}, {"frequency_cm-1": 178, "symmetry": "B2 (∥ b)", "relative_intensity": 0, "raman_active": true, "kinetic_energy": "O 91%", "motion": "turns ReO₄ groups"}, {"frequency_cm-1": 178, "symmetry": "A2", "relative_intensity": null, "raman_active": true, "kinetic_energy": "O 98%", "motion": "turns ReO₄ groups"}, {"frequency_cm-1": 192, "symmetry": "B2 (∥ b)", "relative_intensity": 8, "raman_active": true, "kinetic_energy": "Cl 83%", "motion": "stretches Pb–Cl"}, {"frequency_cm-1": 202, "symmetry": "A1 (∥ c)", "relative_intensity": 0, "raman_active": true, "kinetic_energy": "O 81%, Cl 18%", "motion": "turns ReO₄ groups"}, {"frequency_cm-1": 203, "symmetry": "B1 (∥ a)", "relative_intensity": 0, "raman_active": true, "kinetic_energy": "O 100%", "motion": "turns ReO₄ groups"}, {"frequency_cm-1": 298, "symmetry": "B1 (∥ a)", "relative_intensity": 0, "raman_active": true, "kinetic_energy": "O 88%", "motion": "bends ReO₄ groups"}, {"frequency_cm-1": 325, "symmetry": "A2", "relative_intensity": null, "raman_active": true, "kinetic_energy": "O 100%", "motion": "bends ReO₄ groups"}, {"frequency_cm-1": 325, "symmetry": "B2 (∥ b)", "relative_intensity": 1, "raman_active": true, "kinetic_energy": "O 92%", "motion": "bends ReO₄ groups"}, {"frequency_cm-1": 327, "symmetry": "A1 (∥ c)", "relative_intensity": 2, "raman_active": true, "kinetic_energy": "O 92%", "motion": "bends ReO₄ groups"}, {"frequency_cm-1": 336, "symmetry": "A1 (∥ c)", "relative_intensity": 9, "raman_active": true, "kinetic_energy": "O 87%", "motion": "bends ReO₄ groups"}, {"frequency_cm-1": 342, "symmetry": "B2 (∥ b)", "relative_intensity": 0, "raman_active": true, "kinetic_energy": "O 94%", "motion": "bends ReO₄ groups"}, {"frequency_cm-1": 348, "symmetry": "A1 (∥ c)", "relative_intensity": 2, "raman_active": true, "kinetic_energy": "O 94%", "motion": "bends ReO₄ groups"}, {"frequency_cm-1": 349, "symmetry": "B1 (∥ a)", "relative_intensity": 0, "raman_active": true, "kinetic_energy": "O 97%", "motion": "bends ReO₄ groups"}, {"frequency_cm-1": 352, "symmetry": "B2 (∥ b)", "relative_intensity": 1, "raman_active": true, "kinetic_energy": "O 88%", "motion": "bends ReO₄ groups"}, {"frequency_cm-1": 358, "symmetry": "A2", "relative_intensity": null, "raman_active": true, "kinetic_energy": "O 90%", "motion": "bends ReO₄ groups"}, {"frequency_cm-1": 867, "symmetry": "B1 (∥ a)", "relative_intensity": 100, "raman_active": true, "kinetic_energy": "O 88%", "motion": "stretches Re–O antisymmetrically"}, {"frequency_cm-1": 868, "symmetry": "A2", "relative_intensity": null, "raman_active": true, "kinetic_energy": "O 88%", "motion": "stretches Re–O antisymmetrically"}, {"frequency_cm-1": 904, "symmetry": "A1 (∥ c)", "relative_intensity": 1, "raman_active": true, "kinetic_energy": "O 88%", "motion": "stretches Re–O antisymmetrically"}, {"frequency_cm-1": 926, "symmetry": "B2 (∥ b)", "relative_intensity": 50, "raman_active": true, "kinetic_energy": "O 90%", "motion": "stretches Re–O antisymmetrically"}, {"frequency_cm-1": 936, "symmetry": "A1 (∥ c)", "relative_intensity": 55, "raman_active": true, "kinetic_energy": "O 91%", "motion": "stretches Re–O antisymmetrically"}, {"frequency_cm-1": 945, "symmetry": "B2 (∥ b)", "relative_intensity": 35, "raman_active": true, "kinetic_energy": "O 90%", "motion": "stretches Re–O antisymmetrically"}, {"frequency_cm-1": 1005, "symmetry": "B2 (∥ b)", "relative_intensity": 0, "raman_active": true, "kinetic_energy": "O 99%", "motion": "stretches Re–O symmetrically"}, {"frequency_cm-1": 1005, "symmetry": "A1 (∥ c)", "relative_intensity": 1, "raman_active": true, "kinetic_energy": "O 100%", "motion": "stretches Re–O symmetrically"}]}, "ground_state": {"method": "r²SCAN", "program": "dft", "energy_above_hull_meV_per_atom": 0, "magnetic_order": "none"}, "notes_on_the_results": {"notes": ["The Born charges, as means over directions and each element's atoms, are 3.76 for Pb, 4.15 for Re, −1.56 for O and −1.66 for Cl. A line's dipole needn't follow from the mean Born charges, since their principal values run from −3.71 to −0.48 for O and from −1.89 to −1.27 for Cl."]}, "run_times": {"this_property": ["r²SCAN DFPT Γ-point phonons, permittivity and Born charges with their ground state (14 atoms, 40 k-points, further k-points of its own for the field's response): 72 s on 16 vCPUs (Intel Xeon).", "r²SCAN DFPT Γ-point phonons with their ground state (14 atoms, 144 k-points): 81 s on 16 vCPUs (Intel Xeon).", "Together these used 41 vCPU-minutes."]}}